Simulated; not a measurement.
{"formula": "RbMoO3(IO3)", "space_group": "Pna2_1", "property": "point defect", "of": {"defect": "Ta on Mo's site"}, "method": {"name": "DD-RSH-CAM supercell at one k-point, with the atoms held where r²SCAN left them after a search in PBEsol, and corrected for its size", "program": "VASP 6.6.1, with our DFT code for the band gap and the permittivities, and pydefect 0.10.1 for the correction", "known_error": "Four deep acceptors' levels were 0.4 to 1.2 eV deeper than measured."}, "notes": ["Charges from +1 to −1 were calculated, in a supercell of 72 atoms whose images lie 10.7 Å apart. There, at one mean-value k-point, away from Γ, VASP relaxed nine defect structures with PBEsol, and then, with r²SCAN, the best at each charge that the defect held. A relaxation stops, often at its first step in the second functional, once it is predicted to gain under 4 meV more in the first or 8 meV in the second, and that gain is counted. One that runs out of steps may have up to 50 meV left. The size correction (after Kumagai and Oba) uses a static permittivity of 9 to 22 by axis.", "Where Ta has a partly filled d or f shell, its levels are less sure, since its structures and spins come from semilocal functionals, and a hybrid too can misplace such a shell.", "This Ta has no valence electron left to give once the defect's charge is −1, so at +1 the further holes are on the host's atoms. Only the nearest neighbours are listed, so longer bonds may be left out.", "Spin–orbit coupling is left out, though it is strong in the 5d shell of Ta, so any level or spin that involves that shell is less sure.", "The remaining notes are on the crystal's structure and ground state.", "The gap in r²SCAN is typically 20 to 30% too narrow, by our tests."], "caution": "Some of these results are doubtful; see the notes after them.", "values": {"host_band_gap_eV": 5.12, "stable_charges": [1, 0, -1], "transition_levels": [{"charges": "+1/0", "above_valence_band_eV": 1.84, "below_conduction_band_eV": 3.28}, {"charges": "0/-1", "above_valence_band_eV": 2.49, "below_conduction_band_eV": 2.64}]}, "structure": {"cell": {"a": 7.744, "b": 10.315, "c": 7.38}, "sites": [["Rb", "4a", 0.0198, 0.1193, 0], ["Mo", "4a", 0.0073, 0.4697, 0.2326], ["I", "4a", 0.2219, 0.7407, 0.0678], ["O", "4a", 0.0611, 0.5183, 0.9744], ["O", "4a", 0.0717, 0.1556, 0.5623], ["O", "4a", 0.1319, 0.6516, 0.6687], ["O", "4a", 0.1359, 0.6596, 0.2705], ["O", "4a", 0.2016, 0.3916, 0.2653], ["O", "4a", 0.2193, 0.39, 0.684]], "relaxed_in": "r²SCAN", "starting_structure": "a measured one from the Crystallography Open Database"}, "ground_state": {"method": "r²SCAN", "program": "our DFT code", "energy_above_hull_meV_per_atom": 0, "magnetic_order": "none"}, "notes_on_the_results": {"notes": ["VASP then ran DD-RSH-CAM on four of the defect's structures and on the perfect cell, with the atoms held. Those are the states that were stable in r²SCAN or might become so, with any other spin that lay lowest in PBEsol but that neither of the two could hold, and the hybrid hasn't tested any other charge. The valence-band top is the perfect cell's highest level, moved by r²SCAN's step from its k-point to the true top, and the gap of 5.1 eV is DD-RSH-CAM's by our DFT code. These values leave out spin–orbit coupling, which hardly changes the ground state's gap. DD-RSH-CAM's share of exact exchange falls from 100% at short range to 26% at long range, which is the inverse of the crystal's electronic permittivity, and is half way between at 0.4 Å. Where a band edge is made of d levels whose shell isn't full, DD-RSH-CAM's gap can be far too wide: by 1 to 3 eV in the monoxides from MnO to NiO (Liu et al., 2020, J. Phys.: Condens. Matter 32, 015502). In our tests it is 0.7 eV too wide in TiO₂, whose shell is empty, and in LiCoO₂, whose cobalt has no moment, it is 6.5 eV where HSE06 gives 4.2.", "As the Fermi level rises through the gap, the defect's charge goes from +1 to 0, then −1. (+1/0) lies 1.84 eV above the valence-band top and 3.28 eV below the conduction-band bottom. (0/−1) lies 2.49 eV above the valence-band top and 2.64 eV below the conduction-band bottom.", "Counting from the valence-band top, the study from r²SCAN's energies, in HSE06's gap of 3.8 eV, has (+1/0) unsettled at 1.17 eV; (0/−1) at 1.47 eV. That puts (0/−1) 2.28 eV below HSE06's conduction-band bottom. That study's energy at a charge of 0 isn't plain r²SCAN's, whose self-interaction tends to spread a carrier. The trapped hole's energy is taken from its orbital, as calculated in the same structure without that carrier.", "At a charge of −1, it has 4 O at 1.78 to 2.05 Å, where Mo had 4 O at 1.72 to 2.01 Å. At a charge of 0, with one unpaired electron and 82% of the atoms' spin on two O, it has 6 O at 1.82 to 2.18 Å, where Mo had 6 O at 1.72 to 2.30 Å. At a charge of +1, it has 5 O at 1.77 to 2.15 Å, where Mo had 5 O at 1.72 to 2.30 Å, and 3 O atoms have moved 0.7 to 0.9 Å off their sites.", "At a charge of 0, DD-RSH-CAM leaves a force of 2.8 eV/Å, net of any in the perfect cell, on an atom, so that state might gain up to some tenths of an eV by relaxing. With self-interaction taken out, the study in r²SCAN traps a hole 1.47 eV from the valence-band top, at a charge of 0. Methods can differ by half an eV or more on such a carrier, even on one structure."]}, "run_times": {"this_property": ["Our DFT code, r²SCAN DFPT permittivity and Born charges with their ground state (36 atoms, 36 k-points, further k-points of its own for the field's response): 66 s on 16 vCPUs (Intel Xeon).", "Our DFT code, RPA@r²SCAN dielectric matrix at one q-point with its ground state (36 atoms, 2 k-points, 2,460 empty bands, 100 eV screening cutoff): 2.0 min on 16 vCPUs (AMD EPYC).", "Our DFT code, DD-RSH-CAM single point (36 atoms, 3×3×3 k-mesh): 4.1 min on 32 vCPUs (Intel Xeon).", "Our DFT code, DD-RSH-CAM's screened stand-in single point with band energies (36 atoms, 3×3×3 k-mesh, bands at 2 k-points): 4.0 min on 32 vCPUs (Intel Xeon).", "Our DFT code, r²SCAN single point (36 atoms, 3×3×3 k-mesh): 49 s on 4 vCPUs (Intel Xeon).", "Our DFT code, HSE06 single point with band energies (36 atoms, 3×3×3 k-mesh, bands at 2 k-points): 3.5 min on 32 vCPUs (Intel Xeon).", "Our DFT code, r²SCAN single point with band energies (36 atoms, 32 k-points, bands at 4 k-points): 21 s on 16 vCPUs (Intel Xeon).", "Our DFT code, r²SCAN DFPT Γ-point phonons, permittivity and Born charges with their ground state (36 atoms, 36 k-points, further k-points of its own for the field's response): 7.3 min on 16 vCPUs (Intel Xeon).", "pydefect, finite-size charge corrections, 18 runs: 2 to 3 s each on 4 vCPUs, summing to 38 s.", "Its runs, timed or not, include those on the perfect crystal, and the semilocal search for the defect's structures."]}}